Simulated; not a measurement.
{"formula": "SiTe", "space_group": "Cmc2_1", "property": "dielectric response", "method": {"name": "r²SCAN perturbation theory for the field, and r²SCAN+rVV10 finite displacements for the vibrations, at 0 K", "program": "dft", "known_error": "In our tests against measurements, in r²SCAN, electronic permittivities of main-group and closed-shell compounds were typically 4% too high (65 crystals), and static ones under 20 were 4% off (85, mostly measured at room temperature)."}, "notes": ["In our tests on crystals that have gaps under 1.5 eV and no Pb or Bi, the electronic permittivity was up to 40% off.", "The indices and the reflectance, at normal incidence, hold well below the gap and above the vibrations, and the polarisability is by Clausius and Mossotti's relation. A single permittivity is a mean over directions, and the single index and the reflectance follow from the mean electronic permittivity. The principal indices are listed lowest first, and the birefringence is their spread.", "Tensors have x along a and y in the plane of a and b, and a Born tensor is that of the atom at its site's listed position, with a row for each direction of the field.", "The listed frequencies are harmonic, at Γ and transverse, with each degenerate set given once. Stability away from Γ wasn't calculated.", "The static permittivity is for a cell that keeps its shape, so it leaves out any part from a piezoelectric strain.", "The values leave out spin–orbit coupling.", "The remaining notes are on the crystal's structure and ground state.", "Without spin–orbit coupling, a narrow gap in r²SCAN+rVV10 of a compound of Sb, Te, Hg or Tl can be too wide as well as too narrow."], "caution": "Some of these results are doubtful; see the notes after them.", "values": {"static_permittivity": 13.0, "electronic_permittivity": 10.7, "ionic_permittivity": 2.32, "refractive_index": 3.27, "principal_refractive_indices": [2.995, 3.333, 3.459], "birefringence": 0.463, "reflectance_below_the_gap": 0.282, "electronic_polarisability_Å3_per_formula_unit": 10.4, "static_permittivity_tensor": [[13.7, 0, 0], [0, 9.38, 0], [0, 0, 15.9]], "electronic_permittivity_tensor": [[12.0, 0, 0], [0, 8.97, 0], [0, 0, 11.1]], "born_charges_e": [{"site": "Si", "mean": 1.18, "tensor": [[2.09, 0, 0], [0, 0.58, -0.6], [0, -0.48, 0.86]]}, {"site": "Te", "mean": -1.18, "tensor": [[-2.09, 0, 0], [0, -0.58, 0.21], [0, 0.21, -0.86]]}], "infrared_active_frequencies_cm-1": [58, 69, 135, 306, 340, 440, 508], "permittivity_that_each_adds": [0.09, 1.5, 0.08, 0.58, 0.03, 0.02, 0.02], "other_optical_frequencies_cm-1": [88, 312], "highest_polar_longitudinal_frequency_cm-1": 510}, "structure": {"cell": {"a": 3.839, "b": 14.69, "c": 4.066}, "sites": [["Si", "4a", 0, 0.0414, 0], ["Te", "4a", 0, 0.3496, 0.3936]], "relaxed_in": "r²SCAN+rVV10", "starting_structure": "a calculated one from the Alexandria database"}, "ground_state": {"method": "r²SCAN+rVV10", "program": "dft", "energy_above_hull_meV_per_atom": 58, "magnetic_order": "none"}, "notes_on_the_results": {"notes": ["Light that passes straight through the layers has indices of 3.333 and 3.459, which differ by 0.126. The least direct gap is only 0.73 eV in r²SCAN+rVV10, whose gaps are usually too narrow, so the electronic permittivity and the figures that grow with it may be too large. In our tests r²SCAN's ε∞ was 7% above measurement in GaAs, but 29% in Cu₂O, whose band edge has d states.", "For a field straight across the layers the static permittivity is 9.38. Of the 2.32 that the ions add to the mean permittivity, 1.50 comes from the vibration at 69 cm⁻¹ (kinetic energy 52% Si and 48% Te) and 0.58 from that at 306 cm⁻¹ (82% Si and 18% Te). The polar vibrations' mean frequency, weighted by what each adds and taken over inverse squares, is 83 cm⁻¹. That leaves out those under 69 cm⁻¹, which together add only 0.09.", "The lowest optical vibration's kinetic energy is 99% Te, and the highest one's 99% Si.", "The remaining notes are on the crystal's structure and ground state.", "The crystal's relaxation began in space group P2_1 with 4 atoms in the primitive cell, and ended within 0.03 Å of the higher symmetry of space group Cmc2_1."]}, "run_times": {"this_property": ["r²SCAN+rVV10 finite-difference Γ-point phonons with their ground state (4 atoms, 336 k-points): 24 s on 16 vCPUs (AMD EPYC).", "r²SCAN DFPT permittivity and Born charges with their ground state (4 atoms, 336 k-points, further k-points of its own for the field's response): 28 s on 16 vCPUs (AMD EPYC).", "Together these used 14 vCPU-minutes."]}}